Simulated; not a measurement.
{"property": "formation energy and charge levels of a defect in a 2D semiconductor or insulator", "host": "monolayer WTe₂ (2H)", "formula": "WTe2", "defect": "Si on a site of Te", "symbol": "Si_Te", "series": ["Atoms on a site of Te, in monolayer WTe₂, with what is put in changing", "Monolayers with Si on the site of an anion, with the host changing"], "method": "Plane-wave PAW DFT in our DFT code, on a free-standing monolayer that repeats only in its plane, with no symmetry and no vibrations. r²SCAN+rVV10 made 67 rough relaxations in a cell of 36 sites at one k-point, from different sites, remade bonds, random moves and net spins, and from the lowest neutral shapes among 120 relaxations in a learned potential. The search had no starts from the learned potential PET-MAD. In 3,051 other cases its starts gave a neutral form over 0.1 eV (4% of a typical gap) below the other first starts' in 1.0%, and such a form of another defect in 2.4%. That test covered only neutral states. r²SCAN+rVV10 relaxed the lowest few at each charge in the main cell of 108 sites at Γ, and HSE06, which has no dispersion here, relaxed the lowest few of those, and each charge's shape at the next. r²SCAN+rVV10 also tried HSE06's lowest. rev-vdW-DF2 relaxed only r²SCAN+rVV10's lowest, or failing that HSE06's. Each of these three functionals has its own lattice, which is held. Forces were brought under 0.025 eV/Å. The charges from −2 to +2 were tried. The screened hybrid is a single point on HSE06's structure. It is r²SCAN with a share of exact exchange that follows the sheet's calculated screening, from 5% at short range to 100% at long range. Spin–orbit coupling is only in the values that name it, which are single points with any moment along the normal. Each listed charge's lowest state in the main cell was tested by our DFT code's search for lower electronic states. A charged cell is corrected to a lone defect by our own form of the dielectric-slab correction (after Komsa and others, Phys. Rev. X 4, 031044), with r²SCAN+rVV10's static polarisabilities and the far atoms' potentials.", "lab_check_and_known_error": "This kind missed its lab check for levels, sites and ionisation energies, and passed it for the type of doping. The levels were measured by tunnelling in Mo and W dichalcogenides on substrates, while these sheets are free, and are themselves uncertain by 0.1 to 0.35 eV. With spin–orbit shifts added, HSE06's one-electron levels missed 21 measured depths by 0.30 eV on average (14% of the gap, against a mark of 10%), mostly by being shallower, and ordered 87% of clearly different pairs rightly. Its charge transition levels missed 12 by 0.29 eV (15%), the screened hybrid's by 0.27 (14%), and both ordered only 55% rightly. HSE06 had the measured type of doping in 24 of 26 cases, and the site, shape or spin in 10 of 14, some of them measured on thicker crystals, and two hosts' ionisation energies missed by 3% on average. Before doubtful measurements were set aside those were 25 of 29, 10 of 15 and, for three hosts, 6%. No formation energy was checked against a measurement. In r²SCAN+rVV10, and mostly in Mo and W dichalcogenides, a cell about twice as large moved formation energies and levels by 0.02 eV on average (under 1% of the mean energy or gap), though a shallow carrier's can move by 0.2. In that functional VASP repeated 49 formation energies to 0.02 eV on average (0.7% of their mean size), and 99 levels to under 0.01 eV (0.3% of the gap). In 59 cases from across this kind, a search with three times the starts found an HSE06 state that was over 0.1 eV lower (4% of a typical gap) at 10 of 195 charges, by up to 0.85 eV, though at none in a Mo or W dichalcogenide.", "definitions": "A defect counts as named while its guests stay near their sites and no other atom leaves its own by most of a bond. Other defects of the same atoms, such as swaps, weren't searched in full. Charge transition levels are thermodynamic, between the lowest shapes and spins found at each charge, and include the weakly screened energy of charging a sheet in vacuum. Of the band gaps, only the screened hybrid's and G₀W₀'s have that energy too, so a level just beyond another method's edge (a negative depth) can be inside a free sheet's gap. The screened hybrid's depths can be a few tenths of an eV too large, as its gap is mostly wider than G₀W₀'s and lacks spin–orbit coupling. A substrate or a dielectric would narrow the gap, and make donors and acceptors shallower. A carrier spreads over the cell if its mean weight on the outer half of the atoms is over 60% of that on all. A charge that is only such a carrier isn't counted, and a method that doesn't hold a charge has no value for its levels. A defect that is positive at mid-gap acts as a donor, and one that is negative as an acceptor, while a neutral one may still be a deep trap. There two charges are given where a level lies within 0.1 eV, and a neutral defect's spread carrier counts as given up. The screening length is 2π times the in-plane polarisability. One-electron levels are Kohn–Sham eigenvalues above that method's valence band, aligned by the far atoms with no charge correction. They're among the ten bands on either side of the last filled one, less those that spread over the cell. Without spin or spin–orbit coupling each holds two electrons. HSE06's solid reservoirs have r²SCAN+rVV10's cells, which are scaled to its own minimum unless they hold layers, chains or molecules. In a limit that is rich in one of the host's elements, the monolayer sets the other's, and no further compound is considered. A method in which the monolayer is unstable against its elements has no such limits. Heights count from the bent sheet, and nearest atoms are in Å from the defect's middle, with z along the normal. Moments are Hirshfeld's. A small v is a vacancy.", "notes": ["This semiconducting 2H form of WTe₂ is metastable. In r²SCAN+rVV10 the 1T′ monolayer is 0.12 eV lower for each formula unit.", "At the charge +2, r²SCAN+rVV10 didn't hold a further hole at the defect.", "At the charge +1, r²SCAN+rVV10 didn't hold a further hole at the defect.", "In HSE06 the level to the charge -2 lies well inside the conduction band, and isn't listed.", "In HSE06 the charge -1 is stable over less than 0.15 eV, which is within the method's error."], "host_values": {"lattice_constants_Å": {"HSE06": [3.52], "r²SCAN+rVV10": [3.538], "rev-vdW-DF2": [3.541]}, "bonds_in_HSE06_Å": {"W–Te": [2.71]}, "band_gap_eV": {"HSE06": 1.53, "screened hybrid": 1.9, "r²SCAN+rVV10": 1.18, "rev-vdW-DF2": 1.1, "r²SCAN+rVV10 with spin–orbit coupling": 0.86, "G₀W₀ from r²SCAN, on HSE06's structure": 1.71}, "valence_band_from_the_vacuum_eV": {"HSE06": -5.0, "screened hybrid": -5.2, "r²SCAN+rVV10": -4.88, "rev-vdW-DF2": -4.9, "r²SCAN+rVV10 with spin–orbit coupling": -4.59}, "static_screening_length_in_r²SCAN+rVV10_Å": 61.4, "carriers_trapped_by_the_perfect_sheet": {"about": "In the same cells and methods, the sheet with no defect was searched for a pair of holes or of electrons that traps itself, from joined atoms and broken bonds, and in HSE06 for a single carrier, from a few distortions. A positive depth means that they are lower trapped than in the band, and a negative one that the state is metastable. No barrier to trapping was calculated, and none of this was checked against a measurement.", "states": [{"carriers": "an electron", "structure_in_HSE06": "No bond is made or broken. The largest moment is 0.49 μB, on W.", "transition": "(0/-1)", "below_the_conduction_band_eV": {"HSE06": -0.28, "screened hybrid": -0.08}}]}, "formation_energy_eV_per_formula_unit": {"HSE06": -0.39, "r²SCAN+rVV10": 0.01, "rev-vdW-DF2": 0.06}}, "formation_energy_when_neutral_eV": {"from diamond-structure Si and solid Te (P3_121)": {"HSE06": 1.46, "r²SCAN+rVV10": 1.46, "rev-vdW-DF2": 1.32}, "on the two limits": "They are lower bounds, since a guest's own compounds with the host's elements may form first, which can raise them by several eV.", "W-rich, with Si from diamond-structure Si": {"HSE06": 1.27}, "Te-rich, with Si from diamond-structure Si": {"HSE06": 1.46}}, "charge_with_the_Fermi_level_at_mid_gap": {"HSE06": "0", "screened hybrid": "0", "r²SCAN+rVV10": "0", "rev-vdW-DF2": "0"}, "charges_stable_within_the_gap": {"HSE06": [0, -1], "screened hybrid": [0, -1]}, "charge_transition_levels": [{"transition": "(0/-1)", "from_the_vacuum_eV": {"HSE06": -3.56, "screened hybrid": -3.66, "r²SCAN+rVV10": -3.68, "rev-vdW-DF2": -3.69, "r²SCAN+rVV10 with spin–orbit coupling": -3.61}, "above_the_valence_band_eV": {"HSE06": 1.43, "screened hybrid": 1.54, "r²SCAN+rVV10": 1.2, "rev-vdW-DF2": 1.21, "r²SCAN+rVV10 with spin–orbit coupling": 0.98}, "below_the_conduction_band_eV": {"HSE06": 0.09, "screened hybrid": 0.36, "r²SCAN+rVV10": -0.02, "rev-vdW-DF2": -0.11, "r²SCAN+rVV10 with spin–orbit coupling": -0.12}}], "agreement_of_the_methods": "HSE06, r²SCAN+rVV10 and rev-vdW-DF2 agree on the sign of the formation energy from the elements, and span 0.14 eV, or 10% of the largest. HSE06, screened hybrid, r²SCAN+rVV10 and rev-vdW-DF2 agree on its charge at mid-gap. From the vacuum, the 4 functionals' (0/-1) levels span 0.13 eV, or 9% of HSE06's gap.", "states": [{"charge": 0, "method": "HSE06", "net_spin_μB": 0, "structure": "One Si lies 0.89 Å inwards from a site of Te, with 3 W at 2.46 Å and 1 Te at 2.59 Å.", "Bader_charges_e": ["Si +0.20"], "one_electron_levels_in_the_gap_eV": {"HSE06": [], "r²SCAN+rVV10 with spin–orbit coupling": []}, "nearest_atoms": ["Si 0.00 0.00 0.86", "W 0.00 -2.27 -0.09", "W -1.96 1.13 -0.09", "W 1.96 1.14 -0.09", "Te 0.00 0.00 -1.72", "Te -1.74 3.02 1.80", "Te 1.74 3.02 1.81", "Te -3.49 0.00 1.81", "Te -1.75 -3.01 1.81", "Te 3.49 0.00 1.81", "Te 1.75 -3.01 1.81", "W 3.39 -1.95 -0.06", "W 0.00 3.91 -0.06", "W -3.39 -1.95 -0.06"]}, {"charge": -1, "method": "HSE06", "net_spin_μB": 1, "structure": "One Si lies 0.43 Å inwards from a site of Te, with 3 W at 2.48 Å.", "largest_moments_μB": ["Si 0.53"], "Bader_charges_e": ["Si +0.04"], "one_electron_levels_in_the_gap_eV": {"HSE06": ["0.28: up, filled, 40% on Si, 37% on W, 23% on Te"], "r²SCAN+rVV10 with spin–orbit coupling": ["0.07: filled"]}, "charge_correction_eV": 0.67, "nearest_atoms": ["Si 0.00 0.00 1.32", "W 0.00 -2.04 -0.09", "W -1.76 1.02 -0.09", "W 1.76 1.02 -0.09", "Te 0.00 0.00 -1.89", "Te -1.73 3.00 1.75", "Te 1.73 -3.00 1.75", "Te 3.46 0.00 1.75", "Te 1.73 3.00 1.75", "Te -1.73 -3.00 1.75", "Te -3.46 0.00 1.75"], "next_states_found": [{"higher_by_eV": {"HSE06": 0.2}, "net_spin_μB": 1, "structure": "One Si lies 0.90 Å inwards and 0.07 Å sideways from a site of Te, with 3 W at 2.47 Å and 1 Te at 2.57 Å."}]}], "lowest_neutral_shapes_of_the_search": [{"method": "r²SCAN+rVV10, roughly, in the small cell", "above_the_lowest_eV": 0.0, "net_spin_μB": 0, "structure": "One Si lies 0.87 Å inwards from a site of Te, with 3 W at 2.46 Å and 1 Te at 2.61 Å."}, {"method": "r²SCAN+rVV10, roughly, in the small cell", "above_the_lowest_eV": 2.26, "net_spin_μB": 0, "structure": "One W lies 0.14 Å from the sheet's middle plane, in a hollow, with 2 W at 2.67 Å, 6 Te at 2.70 (×4), 2.93 and 2.97 Å and 1 Si at 3.00 Å. One Si lies 1.34 Å inwards and 0.54 Å sideways from a site of Te, with 3 W at 2.51 (×2) and 3.00 Å and 1 Te at 2.55 Å. A site of W is empty, and around it Te–Te is 3.62 (×2), 3.69 (×2), 3.75 and 4.03 Å, against 3.54 and 3.60 Å in the perfect sheet. Those two sites are 2.72 Å apart."}], "run_times": ["r²SCAN+rVV10 single point in our DFT code (36 atoms): 15 s on 4 vCPUs (AMD EPYC).", "r²SCAN+rVV10 rough relaxations of the search, up to eight in turn, in our DFT code, 16 runs (36 atoms): 34 to 1,121 s each on 4 vCPUs (AMD EPYC 9755).", "relaxations with a learned potential, and not DFT (36 atoms): 2 s on one shared H100.", "r²SCAN+rVV10 single point in our DFT code, 5 runs (108 atoms): 45 to 244 s each on 16 vCPUs (AMD EPYC, AMD EPYC 9755).", "r²SCAN+rVV10 relaxation in our DFT code, 10 runs (108 atoms): 126 to 640 s each on 16 vCPUs (AMD EPYC 9755, Intel Xeon 6975P-C).", "HSE06 single point in our DFT code (108 atoms): 13 s on one H100.", "HSE06 relaxation in our DFT code, 9 runs (108 atoms): 16 to 39 s each on one H100.", "HSE06 search for a lower electronic state in our DFT code, 3 runs (108 atoms): 41 to 60 s each on one H100.", "r²SCAN+rVV10 search for a lower electronic state in our DFT code, 3 runs (108 atoms): 461 to 892 s each on 16 vCPUs (AMD EPYC 9755, Intel Xeon 6975P-C).", "screened hybrid single point in our DFT code (108 atoms): 33 s on one H200.", "screened hybrid single point with a search for a lower electronic state in our DFT code, 3 runs (108 atoms): 52 to 121 s each on one H100.", "rev-vdW-DF2 single point in our DFT code (108 atoms): 26 s on 16 vCPUs (AMD EPYC).", "rev-vdW-DF2 relaxation with a search for a lower electronic state in our DFT code, 3 runs (108 atoms): 108 to 306 s each on 16 vCPUs (AMD EPYC 9755, Intel Xeon 6975P-C).", "r²SCAN+rVV10 spin–orbit single point in our DFT code (108 atoms): 17 s on one H200.", "r²SCAN+rVV10 spin–orbit single point with a search for a lower electronic state in our DFT code, 3 runs (108 atoms): 22 to 40 s each on one H100."]}